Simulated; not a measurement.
{"formula": "Cr2RhN", "space_group": "P-6m2", "property": "electric field gradients and quadrupole couplings", "method": {"name": "r²SCAN", "program": "dft", "known_error": "In our tests on 74 crystals, none a known magnet or with a U, 83 quadrupole couplings lay typically 10% from the measured ones, but small ones can be far off, and in four salts with nearly degenerate d orbitals Fe's Mössbauer splittings were mostly 1.6 to 3 times too large."}, "notes": ["The gradients are for atoms at rest. Vzz is the tensor's principal value of largest size. A coupling is the size of eQVzz/h, for the isotope's tabulated quadrupole moment Q (Stone, IAEA, INDC(NDS)-0833, 2021).", "The gradients are those of the magnetic state, whose order, uneven filling of the orbitals or slight distortion can give a site a gradient or an asymmetry that the structure's symmetry forbids. Where it makes a site's atoms differ, the largest is given. An NQR line leaves out the hyperfine field of that order, which would split it.", "The remaining notes are on the crystal's structure and ground state.", "A non-collinear magnetic order, of which none was calculated, may be lower.", "r²SCAN can give a metal moments that are too large, or that the real one lacks, and can choose the wrong order."], "caution": "Some of these results are doubtful; see the notes after them.", "structure": {"cell": {"a": 2.763, "c": 6.767}, "sites": [["Cr", "2g", 0, 0, 0.3156], ["Rh", "1c", "1/3", "2/3", 0], ["N", "1f", "2/3", "1/3", 0.5]], "relaxed_in": "r²SCAN", "starting_structure": "a calculated one from the Alexandria database"}, "values": {"sites": {"Cr": {"Vzz_1e21_V_per_m2": -1.81, "asymmetry": 0.15, "isotope": "53Cr", "quadrupole_coupling_size_MHz": 6.56, "highest_NQR_line_MHz": 3.29}, "Rh": {"Vzz_1e21_V_per_m2": -5.22, "asymmetry": 0.18}, "N": {"Vzz_1e21_V_per_m2": -0.88, "asymmetry": 0.58, "Vzz_axis": "at right angles to c", "isotope": "14N", "quadrupole_coupling_size_MHz": 0.433, "highest_NQR_line_MHz": 0.387}}}, "ground_state": {"method": "r²SCAN", "program": "dft", "energy_above_hull_meV_per_atom": 92, "magnetic_order": "antiferromagnetic"}, "notes_on_the_results": {"notes": ["By Löwdin's projections, N's p orbital along the axis of Vzz holds 1.43 electrons, and the two across it 1.41 each on average. These counts move charge from anions to cations, so they compare only between sites with like neighbours, and to about 0.03 electron. In our tests an imbalance of under 0.2 electron followed the gradient poorly.", "At Cr and Rh, a coarser mesh of k-points may change the gradient by up to a quarter, or by 0.04 × 10²¹ V/m² where it is small.", "The remaining notes are on the crystal's structure and ground state.", "In its magnetic order, a distortion strains the crystal by up to 0.4% and shifts atoms by up to 0.05 Å, which is averaged out in the structure that is given."]}, "run_times": {"this_property": ["r²SCAN single point with electric field gradients, 2 runs (16 atoms, spin-polarised): 81 s (504 k-points) and 1.8 min (1,056 k-points) on 16 vCPUs (AMD EPYC).", "r²SCAN single point (16 atoms, 1,440 k-points, spin-polarised): 3.8 min on 16 vCPUs (AMD EPYC).", "Together these used 1.9 vCPU-hours."]}}